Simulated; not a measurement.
{"formula": "RbCl", "space_group": "Fm-3m", "property": "the elastic constants, and the bulk, shear and Young's moduli", "method": {"name": "small strains, starting from the crystal as relaxed in LAK", "program": "VASP 6.6.1", "run_in": "LAK", "as_run": ["VASP strained the relaxed crystal, in LAK."], "in_general": "The cell is strained slightly along each independent direction, its atoms are relaxed, and the elastic constants are read from the stresses, in the ground state's own method and magnetic order. The moduli are Hill's means for a dense polycrystal at 0 K. They say how a perfect crystal gives at first, and nothing of when it yields or breaks. Our DFT code, VASP or ABINIT gives the forces and stresses, and our own scripts fit the constants to them. Outside our DFT code they also relax the atoms, and they correct VASP's stress for its cutoff."}, "notes": ["VASP strained the relaxed crystal, in LAK."], "caution": "Some of these results are doubtful; see the notes after them.", "values": {"bulk_modulus_in_GPa": 21, "shear_modulus_in_GPa": 10, "Young's_modulus_in_GPa": 25}, "structure": {"cell": {"a": 6.546}, "sites": [["Rb", "4a", 0, 0, 0], ["Cl", "4b", 0.5, 0.5, 0.5]], "relaxed_in": "LAK", "starting_structure": "a measured one from the Crystallography Open Database"}, "notes_on_the_results": {"notes": ["Elastic constants in GPa (atoms relaxed under strains of about 1%): C₁₁ = 51.2, C₁₂ = 5.6, C₄₄ = 4.8.", "A polycrystal, by Hill's mean: bulk modulus 20.8 GPa, shear modulus 9.5 GPa, Young's modulus 24.8 GPa, Poisson's ratio 0.30. The crystal is so anisotropic that the mean is only a rough guide, since Reuss's and Voigt's bounds put the shear modulus between 7.1 and 12.0 GPa."]}, "run_times": {"this_calculation": ["The learned potential PET-OMat, finite-difference Hessian to precondition DFT's relaxation, 2 runs (2 atoms): 1 s each on 4 vCPUs (AMD EPYC).", "VASP, LAK relaxation in a fixed cell for the elastic constants, 2 runs (2 atoms, 7×7×7 k-mesh, 1 step): 83 s each on 4 vCPUs (AMD EPYC).", "Together these used 11 vCPU-minutes."]}}